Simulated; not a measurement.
{"formula": "K3AlF6", "space_group": "I4/m", "property": "Bader charges", "method": {"name": "r²SCAN, with Bader's analysis of the density", "program": "our DFT code", "known_error": "In our tests on over 100 crystals, our DFT code's and VASP's mean charges of an element differed by 0.01 e in the median, and by about 0.3 e at most, in perchlorates, where our DFT code's match a calculation with all the electrons."}, "notes": ["A Bader charge is not an oxidation state: in a salt it's usually smaller, and in an alloy it also counts how the atoms share the space.", "Our own script averages the atoms' charges, and gives any maximum of the density on a bond between two like atoms of a non-metal or metalloid to those atoms.", "The remaining notes are on the crystal's structure and ground state.", "The gap of a halide in r²SCAN is typically 25 to 35% too narrow, by our tests."], "structure": {"cell": {"a": 13.263, "c": 8.573}, "sites": [["K", "2a", 0, 0, 0], ["K", "4d", 0, 0.5, 0.25], ["K", "8h", 0.2373, 0.4108, 0], ["K", "16i", 0.1044, 0.2172, 0.228], ["Al", "2b", 0, 0, 0.5], ["Al", "8h", 0.0925, 0.696, 0], ["F", "4e", 0, 0, 0.2908], ["F", "8h", 0.0364, 0.3529, 0], ["F", "8h", 0.0405, 0.8208, 0], ["F", "8h", 0.1416, 0.571, 0], ["F", "8h", 0.2195, 0.7495, 0], ["F", "8h", 0.3763, 0.5619, 0], ["F", "16i", 0.0938, 0.6976, 0.2125]], "relaxed_in": "r²SCAN", "starting_structure": "a calculated one from the Materials Project"}, "values": {"mean_charges_e": {"K": 0.9, "Al": 2.63, "F": -0.89}, "mean_basin_volumes_Å3": {"K": 18.9, "Al": 3.0, "F": 15.2}}, "ground_state": {"method": "r²SCAN", "program": "our DFT code", "energy_above_hull_meV_per_atom": 0, "magnetic_order": "none"}, "run_times": {"this_property": ["Our DFT code, r²SCAN single point with Bader charges (50 atoms, 48 k-points): 21 s on 16 vCPUs (AMD EPYC)."]}}